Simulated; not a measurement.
{"formula": "Ba2Co(PO4)2", "space_group": "P2_1/c", "property": "band gap", "method": {"name": "HSE06, without phonons or spin–orbit coupling", "program": "dft", "known_error": "In our tests on 44 magnetic insulators of 3d metals, HSE06 missed the measured gap, mostly an edge of absorption, by 0.7 eV on average, and was usually too wide."}, "notes": ["Whether the gap is direct is judged in the zone of the magnetic cell, which is twice as large as the crystal's primitive cell and folds its bands.", "Excitations within a partly filled d shell can absorb light far below this gap.", "The remaining notes are on the crystal's structure and ground state.", "r²SCAN+U can choose the wrong magnetic order, or give one to a crystal that really has none."], "values": {"band_gap_eV": 4.89, "gap_type": "direct", "least_direct_gap_eV": 4.89, "sizes_of_the_largest_moments_within_atomic_spheres_μB": {"Co": 2.63}}, "structure": {"cell": {"a": 5.304, "b": 8.902, "c": 16.972, "beta": 107.28}, "sites": [["Ba", "4e", 0.0254, 0.1559, 0.2697], ["Ba", "4e", 0.1877, 0.7024, 0.9808], ["Co", "4e", 0.4062, 0.0139, 0.1354], ["P", "4e", 0.1861, 0.0918, 0.9229], ["P", "4e", 0.4187, 0.1106, 0.666], ["O", "4e", 0.1028, 0.6373, 0.6242], ["O", "4e", 0.2229, 0.0963, 0.0151], ["O", "4e", 0.2405, 0.5643, 0.391], ["O", "4e", 0.2452, 0.0307, 0.5879], ["O", "4e", 0.2896, 0.6133, 0.8332], ["O", "4e", 0.3122, 0.2275, 0.1688], ["O", "4e", 0.375, 0.202, 0.8987], ["O", "4e", 0.3913, 0.0266, 0.743]], "relaxed_in": "r²SCAN+U (U = 2.3 eV on Co)", "starting_structure": "a measured one from the Crystallography Open Database"}, "ground_state": {"method": "r²SCAN+U", "program": "dft", "energy_above_hull_meV_per_atom": 11, "band_gap_eV": 3.77, "magnetic_order": "antiferromagnetic"}, "run_times": {"this_property": ["HSE06 single point with band energies (104 atoms, 4 k-points, bands at 2 k-points, spin-polarised): 3.5 min on 32 vCPUs (AMD EPYC)."]}}